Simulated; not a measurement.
{"formula": "MgSb4Se7", "space_group": "P-3m1", "property": "Mössbauer parameters", "of": {"nucleus": "121Sb"}, "method": {"name": "r²SCAN+rVV10", "program": "dft", "known_error": "In our tests its isomer shifts missed 16 measured ones by 0.5 mm/s on average, and its quadrupole couplings missed 83 measured ones of various elements, three of them Sb's, by 10% in the median."}, "notes": ["The parameters are for atoms at rest. Velocities are for the γ ray of 37.13 keV. The coupling is eQVzz, for the ground level's tabulated quadrupole moment Q of −543 mb (Stone, IAEA, INDC(NDS)-0833, 2021). A site's number counts its element's sites in the structure's order.", "The isomer shift is against InSb, from the density at the nucleus by a straight line that is fitted to the measured shifts of 16 sites. In our tests that line put InSb itself at +0.47 mm/s, and not at zero. How well it ranks similar crystals hasn't been tested.", "Spin–orbit coupling is left out, which can move the gradients at and beside Sb. In our tests it moved some heavy elements' by next to nothing, and Bi's in Bi₂Se₃ by over half.", "The remaining notes are on the crystal's structure and ground state.", "The ground state's two gaps alone don't show whether spin–orbit coupling has inverted the bands.", "With spin–orbit coupling a gap in r²SCAN+rVV10 is usually too narrow, unless the bands are inverted, so it needn't be nearer the real one than the gap without."], "caution": "The crystal's structure or ground state is in some doubt; see the notes after the results.", "structure": {"cell": {"a": 4.014, "c": 22.511}, "sites": [["Mg", "1a", 0, 0, 0], ["Sb", "2d", "1/3", "2/3", 0.1526], ["Sb", "2d", "1/3", "2/3", 0.4164], ["Se", "1b", 0, 0, 0.5], ["Se", "2c", 0, 0, 0.2204], ["Se", "2d", "1/3", "2/3", 0.6525], ["Se", "2d", "1/3", "2/3", 0.934]], "relaxed_in": "r²SCAN+rVV10", "starting_structure": "a calculated one from the Alexandria database"}, "values": {"sites": {"Sb1": {"isomer_shift_mm_per_s": -7.65, "quadrupole_coupling_mm_per_s": 0.38, "Vzz_1e21_V_per_m2": -0.87, "asymmetry": 0, "Vzz_axis": "along c"}, "Sb2": {"isomer_shift_mm_per_s": -7.26, "quadrupole_coupling_mm_per_s": 0.39, "Vzz_1e21_V_per_m2": -0.9, "asymmetry": 0, "Vzz_axis": "along c"}}, "mean_isomer_shift_mm_per_s": -7.46}, "ground_state": {"method": "r²SCAN+rVV10", "program": "dft", "energy_above_hull_meV_per_atom": 24, "magnetic_order": "none"}, "notes_on_the_results": {"notes": ["By Löwdin's projections, Sb1's valence shell holds 1.95 s and 2.43 p electrons, of which the p orbital along the axis of Vzz holds 0.81 electrons, and the two across it 0.81 each on average; Sb2's valence shell holds 1.93 s and 2.48 p electrons, of which the p orbital along the axis of Vzz holds 0.83 electrons, and the two across it 0.82 each on average. These counts move charge from anions to cations, so they compare only between sites with like neighbours, and to about 0.03 electron. In our tests an imbalance of under 0.2 electron followed the gradient poorly. In a few test crystals an s electron was worth about −19 mm/s of shift, and a p electron +1.", "The remaining notes are on the crystal's structure and ground state.", "In r²SCAN+rVV10, a gap as narrow as this crystal's is often half the real one, or less."]}, "run_times": {"this_property": ["r²SCAN+rVV10 single point with electric field gradients (12 atoms, 162 k-points): 21 s on 4 vCPUs (AMD EPYC).", "r²SCAN+rVV10 single point (12 atoms, 162 k-points): 32 s on 4 vCPUs (AMD EPYC).", "Together these used 3.5 vCPU-minutes."]}}